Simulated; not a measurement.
{"formula": "Ag2BeGeS4", "space_group": "I-4", "property": "point defect", "of": {"defect": "S vacancy"}, "method": {"name": "DD-RSH-CAM supercell at one k-point, with the atoms held where r²SCAN left them after a search in PBEsol, and corrected for its size", "program": "VASP 6.6.1, with our DFT code for the band gap and the permittivities, and pydefect 0.10.1 for the correction", "known_error": "Seven anion vacancies' levels were 0.2 eV from measured ones on average."}, "notes": ["Charges from +2 to 0 were calculated, in a supercell of 48 atoms whose images lie 10.2 Å apart. There, at one mean-value k-point, away from Γ, VASP relaxed seven defect structures with PBEsol, and then, with r²SCAN, the best at each charge that the defect held. A relaxation stops, often at its first step in the second functional, once it is predicted to gain under 4 meV more in the first or 8 meV in the second, and that gain is counted. One that runs out of steps may have up to 50 meV left. The size correction (after Kumagai and Oba) uses a static permittivity of 8.9 to 9.1 by axis.", "The remaining notes are on the crystal's structure and ground state.", "r²SCAN puts Cu's and Ag's filled d levels too high, so such a compound's gap is typically 0.6 to 1.1 eV too narrow, and can close."], "caution": "Some of these results are doubtful; see the notes after them.", "structure": {"cell": {"a": 5.67, "c": 9.837}, "sites": [["Ag", "2a", 0, 0, 0], ["Ag", "2c", 0, 0.5, 0.25], ["Be", "2b", 0, 0, 0.5], ["Ge", "2d", 0, 0.5, 0.75], ["S", "8g", 0.194, 0.2426, 0.6193]], "relaxed_in": "r²SCAN", "starting_structure": "a calculated one, made by putting other elements into a structure from the Materials Project or the Crystallography Open Database and relaxing it with the learned potential PET-OMat"}, "values": {"host_band_gap_eV": 3.14, "stable_charges": null, "transition_levels": [{"charges": "+2/0", "above_valence_band_eV": 0.86, "below_conduction_band_eV": 2.29}]}, "ground_state": {"method": "r²SCAN", "program": "our DFT code", "energy_above_hull_meV_per_atom": 0, "magnetic_order": "none"}, "notes_on_the_results": {"notes": ["VASP then ran DD-RSH-CAM on three of the defect's structures and on the perfect cell, with the atoms held. Those are the states that were stable in r²SCAN or might become so, and the hybrid hasn't tested any other charge. The valence-band top is the perfect cell's highest level, moved by r²SCAN's step from its k-point to the true top, and the gap of 3.1 eV is DD-RSH-CAM's by our DFT code. DD-RSH-CAM's share of exact exchange falls from 100% at short range to 16% at long range, which is the inverse of the crystal's electronic permittivity, and is half way between at 0.4 Å.", "The study in r²SCAN has these doubts. A separate search, for the crystal's doping limits, found this defect lower, with a formation energy at the valence-band top of 3.77 eV at a charge of −1 and 5.65 eV at −2. So which charges are stable isn't settled, nor is any level or energy that this undercuts. The hybrid ran only on its structures, so a level beside a charge of −1 and −2 isn't settled here either.", "As the Fermi level rises through the gap, the defect's charge seems to go from +2 to 0. (+2/0) lies 0.86 eV above the valence-band top and 2.29 eV below the conduction-band bottom. It takes more than one electron at once (negative U), and there the charge +1 lies 0.39 eV higher. No negative state was found to be stable in the gap.", "Counting from the valence-band top, the study from r²SCAN's energies, in HSE06's gap of 2.7 eV, has (+2/0) at 0.46 eV. That puts (+2/0) 2.20 eV below HSE06's conduction-band bottom.", "At a charge of +2, its nearest Be (at first 2.12 Å away) moves about 0.7 Å outwards, its nearest Ge (at first 2.23 Å away) moves about 0.85 Å outwards, and its 2 nearest Ag (at first 2.56 Å away) move about 0.55 Å outwards. At a charge of 0, its nearest Be (at first 2.12 Å away) moves about 0.65 Å outwards, its nearest Ge (at first 2.23 Å away) moves about 0.35 Å inwards, and its 2 nearest Ag (at first 2.56 Å away) move by 0.2 to 0.9 Å inwards.", "No run was made at a negative charge, since the search stops where PBEsol shows no level of the defect's own for more electrons, so such a state isn't ruled out."]}, "run_times": {"this_property": ["Our DFT code, r²SCAN DFPT permittivity and Born charges with their ground state (8 atoms, 5×5×5 k-mesh, further k-points of its own for the field's response): 14 s on 16 vCPUs (AMD EPYC).", "Our DFT code, RPA@r²SCAN dielectric matrix at one q-point with its ground state (8 atoms, 4 k-points, 660 empty bands, 150 eV screening cutoff): 9 s on 16 vCPUs (AMD EPYC).", "Our DFT code, DD-RSH-CAM single point (8 atoms, 4×4×4 k-mesh): 21 s on 16 vCPUs (AMD EPYC).", "Our DFT code, DD-RSH-CAM's screened stand-in single point with band energies (8 atoms, 4×4×4 k-mesh, bands at 2 k-points): 37 s on 16 vCPUs (AMD EPYC).", "Our DFT code, r²SCAN single point (8 atoms, 4×4×4 k-mesh): 5 s on 4 vCPUs (AMD EPYC).", "Our DFT code, HSE06 single point with band energies (8 atoms, 4×4×4 k-mesh, bands at 2 k-points): 28 s on 16 vCPUs (AMD EPYC).", "Our DFT code, r²SCAN single point with band energies (8 atoms, 5×5×5 k-mesh, bands at 4 k-points): 7 s on 4 vCPUs (AMD EPYC).", "Our DFT code, r²SCAN DFPT Γ-point phonons, permittivity and Born charges with their ground state (8 atoms, 5×5×5 k-mesh, further k-points of its own for the field's response): 27 s on 16 vCPUs (AMD EPYC).", "pydefect, finite-size charge corrections, 8 runs: 2 to 3 s each on 4 vCPUs (AMD EPYC), summing to 21 s.", "Its runs, timed or not, include those on the perfect crystal, and the semilocal search for the defect's structures."]}}